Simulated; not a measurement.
{"formula": "MnF2·2H2O", "space_group": "C2/m", "property": "effective masses", "method": {"name": "r²SCAN+U+rVV10 without spin–orbit coupling or phonons, as the bare bands' conductivity masses, averaged over each edge's carriers at 300 K", "program": "The DFT code and BoltzTraP2 26.3.1"}, "notes": ["A carrier's mass is the harmonic mean over directions.", "The distance to the next band is the least at one k-point, among the states within 0.1 eV of the edge.", "The moments are held in their order, which a real crystal may have lost at 300 K. Another order, even of nearly the same energy, can halve or double a heavy mass.", "Values are capped at 50 mₑ. A heavier mass is only rough, and the interpolation's noise can make it far too light.", "These masses can depend strongly on the U, and with the same U two codes differed by a quarter in one of our tests. Real carriers in such a crystal may hop as small polarons, which are left out.", "The remaining notes are on the crystal's structure and ground state.", "In our tests on oxides of divalent Mn or Ni, the gap in r²SCAN with a U was mostly too narrow, by up to 1.8 eV.", "r²SCAN+U+rVV10 can choose the wrong magnetic order, or give one to a crystal that really has none."], "caution": "Some of these results are doubtful; see the notes after them.", "structure": {"cell": {"a": 6.377, "b": 7.859, "c": 3.241, "beta": 102.2}, "sites": [["Mn", "2a", 0, 0, 0], ["O", "4g", 0, 0.271, 0], ["H", "8j", 0.1021, 0.3449, 0.1853], ["F", "4i", 0.2255, 0, 0.5841]], "relaxed_in": "r²SCAN+U+rVV10 (U = 1.7 eV on Mn)", "starting_structure": "a calculated one, made by putting other elements into a structure from the Materials Project or the Crystallography Open Database and relaxing it with the learned potential PET-OMat"}, "values": {"electron_mass_mₑ": 0.52, "electron_masses_by_direction_mₑ": {"along b": 0.5, "at 26° from [101]": 0.52, "at 10° from [10−1]": 0.53}, "electron_density_of_states_mass_mₑ": 0.51, "effective_density_of_conduction_states_at_300_K_per_cm3": 9.2e+18, "distance_to_the_next_conduction_band_of_its_spin_eV": 1.21, "hole_mass_mₑ": 16, "hole_masses_by_direction_mₑ": {"along b": 9.7, "along c": 12, "normal to the bc plane": "over 50"}, "hole_density_of_states_mass_mₑ": 15, "effective_density_of_valence_states_at_300_K_per_cm3": 1.4e+21, "distance_to_the_next_valence_band_of_its_spin_eV": 0.1}, "ground_state": {"method": "r²SCAN+U+rVV10", "program": "dft", "energy_above_hull_meV_per_atom": 6, "magnetic_order": "antiferromagnetic"}, "notes_on_the_results": {"notes": ["Holes: 9.69 mₑ along b, 12.0 along c and 880 normal to the bc plane, with a harmonic mean of 16.0. Their density-of-states mass, with all bands and valleys, is 14.8 mₑ. At the edge's own wavevector, the next band of its spin lies 0.55 eV lower. Among the states within 0.1 eV of the edge, that vertical distance falls to about 0.10 eV.", "The magnetic cell is twice as large as the crystal's primitive cell. That folds the bands, so the next band can be the same one, brought from another wavevector."], "on_the_method": {"known_error": "We have no test on magnets or on bands as narrow as its holes', whose masses depend strongly on the functional and the U, and whose real carriers often hop as small polarons."}}, "run_times": {"this_property": ["r²SCAN+U+rVV10 single point with band energies, 5 runs (18 atoms, 240 k-points, spin-polarised): from 12 s (bands at 144 k-points) to 31 s (bands at 112 k-points) on 16 vCPUs (Intel Xeon), summing to 2.0 min.", "BoltzTraP2, band interpolation and Boltzmann transport (18 atoms, 6 bands, 443 irreducible k-points): 8 s on 4 vCPUs (AMD EPYC).", "Together these used 33 vCPU-minutes."]}}